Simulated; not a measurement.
{"formula": "BaSrCu2P2", "space_group": "P-3m1", "property": "Bader charges", "method": {"name": "r²SCAN, with Bader's analysis of the density", "program": "our DFT code", "known_error": "In our tests on over 100 crystals, our DFT code's and VASP's mean charges of an element differed by 0.01 e in the median, and by about 0.3 e at most, in perchlorates, where our DFT code's match a calculation with all the electrons."}, "notes": ["A Bader charge is not an oxidation state: in a salt it's usually smaller, and in an alloy it also counts how the atoms share the space.", "Our own script averages the atoms' charges, and gives any maximum of the density on a bond between two like atoms of a non-metal or metalloid to those atoms.", "Electrons between the atoms, as in an electride, count as an atom's unless the density has a maximum there."], "structure": {"cell": {"a": 4.144, "c": 8.866}, "sites": [["Ba", "1a", 0, 0, 0], ["Sr", "1b", 0, 0, 0.5], ["Cu", "2d", "1/3", "2/3", 0.2619], ["P", "2d", "1/3", "2/3", 0.738]], "relaxed_in": "r²SCAN", "starting_structure": "a calculated one from the Open Quantum Materials Database"}, "values": {"mean_charges_e": {"Ba": 1.29, "Sr": 1.42, "Cu": -0.04, "P": -1.32}, "mean_basin_volumes_Å3": {"Ba": 25.8, "Sr": 18.3, "Cu": 17.0, "P": 26.9}}, "ground_state": {"method": "r²SCAN", "program": "our DFT code", "energy_above_hull_meV_per_atom": 2, "magnetic_order": "none"}, "run_times": {"this_property": ["Our DFT code, r²SCAN single point with Bader charges (6 atoms, 882 k-points): 18 s on 4 vCPUs (AMD EPYC)."]}}